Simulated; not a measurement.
{"formula": "Tl2PbIn2I6", "space_group": "C2/m", "property": "Bader charges", "method": {"name": "r²SCAN+rVV10, with Bader's analysis of the density", "program": "our DFT code", "known_error": "In our tests on over 100 crystals, our DFT code's and VASP's mean charges of an element differed by 0.01 e in the median, and by about 0.3 e at most, in perchlorates, where our DFT code's match a calculation with all the electrons."}, "notes": ["A Bader charge is not an oxidation state: in a salt it's usually smaller, and in an alloy it also counts how the atoms share the space.", "Our own script averages the atoms' charges, and gives any maximum of the density on a bond between two like atoms of a non-metal or metalloid to those atoms.", "The values leave out spin–orbit coupling.", "The remaining notes are on the crystal's structure and ground state.", "Without spin–orbit coupling, the gap in r²SCAN+rVV10 of a compound of Pb, Bi or Po can be far wider than the real one, as it is in PbTe and Bi₂Te₃.", "With spin–orbit coupling a gap in r²SCAN+rVV10 is usually too narrow, so it needn't be nearer the real one than the gap without."], "values": {"mean_charges_e": {"Tl": 0.58, "Pb": 1.01, "In": 0.63, "I": -0.57}, "mean_basin_volumes_Å3": {"Tl": 33.3, "Pb": 27.1, "In": 32.1, "I": 50.8}}, "structure": {"cell": {"a": 8.292, "b": 14.521, "c": 8.326, "beta": 110.94}, "sites": [["Tl", "4g", 0, 0.1709, 0], ["Pb", "2c", 0, 0, 0.5], ["In", "4h", 0, 0.3284, 0.5], ["I", "4i", 0.2388, 0, 0.2622], ["I", "8j", 0.2518, 0.1518, 0.7501]], "relaxed_in": "r²SCAN+rVV10", "starting_structure": "a calculated one from the Alexandria database"}, "ground_state": {"method": "r²SCAN+rVV10", "program": "our DFT code", "energy_above_hull_meV_per_atom": 51, "magnetic_order": "none"}, "run_times": {"this_property": ["Our DFT code, r²SCAN+rVV10 single point with Bader charges (11 atoms, 100 k-points): 20 s on 16 vCPUs (Intel Xeon)."]}}